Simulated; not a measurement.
{"formula": "P3N5", "space_group": "C2/c", "property": "point defect", "of": {"defect": "interstitial N"}, "method": {"name": "HSE06 supercell at one k-point, with the atoms held where r²SCAN left them after a search in PBEsol, and corrected for its size", "program": "VASP 6.6.1, with our DFT code for the band gap and the permittivities, and pydefect 0.10.1 for the correction", "known_error": "This sort of defect wasn't checked systematically, but donors' levels deeper than 0.1 eV were 0.3 eV from measured ones on average, and anion vacancies' 0.5 eV."}, "notes": ["Charges from +1 to −3 were calculated, in a supercell of 80 atoms whose images lie 9.7 Å apart. There, at one mean-value k-point, away from Γ, VASP relaxed 19 defect structures with PBEsol, and then, with r²SCAN, the best at each charge that the defect held. A relaxation stops, often at its first step in the second functional, once it is predicted to gain under 4 meV more in the first or 8 meV in the second, and that gain is counted. One that runs out of steps may have up to 50 meV left. The size correction (after Kumagai and Oba) uses a static permittivity of 7.7 to 8.7 by axis.", "Each charge's spin was chosen in PBEsol, at a k-point that splits degenerate levels, so a higher one may be the true one. Only its likeliest places were calculated, so a lower one may have been missed. Only the nearest neighbours are listed, so longer bonds may be left out.", "The remaining notes are on the crystal's structure and ground state.", "A measured crystal that otherwise matches it is reported with a distortion to a lower symmetry, which the calculated one lacks.", "The gap in r²SCAN is typically 20 to 30% too narrow, by our tests."], "caution": "Some of these results are doubtful; see the notes after them.", "values": {"host_band_gap_eV": 5.06, "stable_charges": [1, 0, -1, -3], "transition_levels": [{"charges": "+1/0", "above_valence_band_eV": 1.89, "below_conduction_band_eV": 3.16}, {"charges": "0/-1", "above_valence_band_eV": 2.74, "below_conduction_band_eV": 2.31}, {"charges": "-1/-3", "above_valence_band_eV": 2.76, "below_conduction_band_eV": 2.3}]}, "structure": {"cell": {"a": 8.132, "b": 5.862, "c": 9.183, "beta": 115.73}, "sites": [["P", "4e", 0, 0.4825, 0.25], ["P", "8f", 0.134, 0.2041, 0.0551], ["N", "4a", 0, 0, 0], ["N", "8f", 0.1315, 0.3612, 0.1914], ["N", "8f", 0.1448, 0.3554, 0.9001]], "relaxed_in": "r²SCAN", "starting_structure": "a measured one from the Crystallography Open Database"}, "ground_state": {"method": "r²SCAN", "program": "our DFT code", "energy_above_hull_meV_per_atom": 0, "magnetic_order": "none"}, "notes_on_the_results": {"notes": ["VASP then ran HSE06 on five of the defect's structures and on the perfect cell, with the atoms held. Those are the states that were stable in r²SCAN or might become so, and the hybrid hasn't tested any other charge. The valence-band top is the perfect cell's highest level, moved by r²SCAN's step from its k-point to the true top, and the gap of 5.1 eV is HSE06's by our DFT code.", "As the Fermi level rises through the gap, the defect's charge goes from +1 to 0, then −1, then −3. (+1/0) lies 1.89 eV above the valence-band top and 3.16 eV below the conduction-band bottom. (0/−1) lies 2.74 eV above the valence-band top and 2.31 eV below the conduction-band bottom. (−1/−3) lies 2.76 eV above the valence-band top and 2.30 eV below the conduction-band bottom. It takes more than one electron at once (negative U), and there the charge −2 lies 0.15 eV higher.", "Counting from the valence-band top, the study from r²SCAN's energies, in the same gap, has (+1/0) at 1.83 eV; (0/−1) at 2.67 eV; (−1/−3) at 2.73 eV.", "At a charge of −3, it has 2 P at 1.62 to 1.65 Å, and one N atom has moved 1.2 Å away from it. At a charge of −1, it has 2 P at 1.62 to 1.78 Å and 1 N at 1.77 Å, and one N atom has moved 0.9 Å away from it. At a charge of 0, with one unpaired electron and 87% of the atoms' spin on two N, it has 1 N at 1.35 Å and 1 P at 1.60 Å. At a charge of +1, it has 1 N at 1.24 Å.", "At a charge of 0, HSE06 leaves a force of 1.1 eV/Å, net of any in the perfect cell, on an atom, so that state might gain up to some tenths of an eV by relaxing.", "HSE06 often makes so wide a gap too narrow, by a few tenths of an eV or, in the widest, by over 2 eV, so levels may lie further from one edge or both than is given, and one just inside the true gap may be missed.", "The remaining notes are on the crystal's structure and ground state.", "The crystal's relaxation began in space group Cc with 16 atoms in the primitive cell, and ended within 0.03 Å of the higher symmetry of space group C2/c."]}, "run_times": {"this_property": ["Our DFT code, r²SCAN single point (16 atoms, 50 k-points): 17 s on 4 vCPUs (Intel Xeon).", "Our DFT code, r²SCAN single point (16 atoms, 192 k-points): 9 s on 16 vCPUs (AMD EPYC).", "Our DFT code, HSE06 single point with band energies (16 atoms, 30 k-points, bands at 2 k-points): 54 s on 16 vCPUs (AMD EPYC).", "Our DFT code, r²SCAN single point with band energies (16 atoms, 120 k-points, bands at 4 k-points): 15 s on 4 vCPUs (AMD EPYC).", "Our DFT code, r²SCAN DFPT Γ-point phonons, permittivity and Born charges with their ground state (16 atoms, 50 k-points, further k-points of its own for the field's response): 37 s on 16 vCPUs (AMD EPYC).", "pydefect, finite-size charge corrections, 25 runs: 2 to 4 s each on 4 vCPUs (AMD EPYC), summing to 69 s.", "Its runs, timed or not, include those on the perfect crystal, and the semilocal search for the defect's structures."]}}